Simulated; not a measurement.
{"reaction": "Zr(NMe2)3(hfac) → Zr(NMe2)3 + hfac", "what": "Loss of hfac from tris(dimethylamido)(hexafluoroacetylacetonato)zirconium as a radical, in the gas", "ligands": {"NMe2": "dimethylamido", "hfac": "hexafluoroacetylacetonato"}, "about": "Each species is calculated as one uncharged molecule in vacuum, in its lowest form found, whatever its form in a real solid, liquid or vapour. Molecules are chosen to fill series, and some have never been made.", "series": ["Loss of hfac from M(NMe2)3(hfac) as a radical, in the gas", "Loss of X from Zr(NMe2)3X as a radical, in the gas"], "method": {"program": "The DFT code, in Gaussian basis sets, with all electrons and scalar relativity (X2C).", "structures": "Shapes, conformers and spins were searched with the learned potential OrbMol-v2. The lowest few of each spin were then relaxed in PBE0-D3(BJ), which also gave the harmonic vibrations. That used x2c-TZVPPall on C and H, and the energies' basis on other atoms.", "energies": "Single points on those structures, each with a search for lower electronic states, in x2c-TZVPPall (quadruple zeta from K on) with added diffuse functions, and with no counterpoise correction. Open shells are unrestricted, and so is a singlet where that lowers it. Each species has the spin that is lowest in ωB97M-V, which is the main method. ωB97M(2) is a double hybrid. Its second-order term can fail badly for a partly filled d shell, above all in the first row.", "thermal_terms": "An ideal gas at 1 bar, of rigid rotors with PBE0-D3(BJ)'s unscaled harmonic vibrations. The entropy of modes under about 100 cm⁻¹ is damped by Grimme's formula. Only one conformer counts, so entropies and free energies of floppy molecules are rough. All the methods share these terms, and the spin–orbit shift.", "charges_and_bond_orders": "Intrinsic charges and spin populations come from the DFT code's own form of intrinsic atomic orbitals, and bond orders are Wiberg–Mayer indices in similar orbitals.", "spin_orbit_coupling": "Its shift is that of self-consistent two-component PBE0, in a triple-zeta basis with spin–orbit core potentials on heavy atoms. A light degenerate radical has its first-order lowering instead, and a free F, Cl or Br atom has its hydride's shift plus that lowering (an atom's from the DFT code's built-in PBE atom)."}, "check_against_measurements": "This reaction counts as unchecked, as the check had too few cases like it. On 30 measured transition metals' bond enthalpies (nearly all to F, Cl or methyl, and none of them to Zr or Hf), ωB97M-V is off by a mean of 18 kJ/mol (4.8%), and passes the marks that were set beforehand.", "check_of_the_search": "Of 139 random reactions that were searched again, with 2.5 times the effort and other random starts, 0 of 263 species and 2 of 32 saddles came out over 4 kJ/mol lower. The largest fall in a barrier was 41 kJ/mol (13%). The reaction enthalpies moved by a mean of 0.1 kJ/mol (0.04%). That leaves out 1 whose repeat hadn't ended.", "products_less_reactants": {"enthalpy_at_298_K_kJ_per_mol": {"ωB97M-V": 535.6, "PBE0-D3(BJ)": 518.4, "r²SCAN-D4": 520.4, "ωB97M(2)": 537.6}, "agreement": "The 4 values agree on its sign. They span 19 kJ/mol, or 4% of ωB97M-V's.", "its_parts_kJ_per_mol": {"ωB97M-V electronic energy": 546.4, "spin–orbit shift": -0.1, "PBE0-D3(BJ) zero-point energy": -11.2, "heating to 298 K": 0.5}, "PBE0-D3(BJ)_entropy_at_298_K_J_per_mol_K": 213, "ωB97M-V_Gibbs_energy_at_1_bar_kJ_per_mol": {"298 K": 472, "500 K": 426, "700 K": 381}, "D3(BJ)_dispersion's_part_of_PBE0's_value_kJ_per_mol": 25.4}, "the_broken_bond_in_PBE0-D3(BJ)": {"ligand": "hfac", "binds": "by 2 of its 2 possible donor atoms", "distances_Å": {"Zr–O": [2.225, 2.28]}, "sum_of_those_bonds'_orders": 0.7, "ligand's_intrinsic_charge_e": -0.57, "ligand's_Bader_charge_e": -0.82, "electronic_energy_to_part_the_unrelaxed_fragments_kJ_per_mol": 597, "their_relaxation_afterwards_kJ_per_mol": {"the rest": -35, "the ligand": -33}}, "ceilings_on_the_rate": {"method": "A rough ceiling, as no path was searched: the equilibrium constant, times the rate at which the two products would rejoin if every collision of hard spheres 5 Å across did so, and at most kT/h. A barrier to rejoining, a change of spin or the need to line up makes the real rate lower, perhaps by powers of ten. It's the forward rate alone, in the high-pressure limit, so a small molecule at a reactor's pressure can be far slower, and a surface far faster. The rates aren't checked against measurements, and an error of 10 kJ/mol changes one 8-fold at 300 °C. The methods share their entropies, whose error can be tenfold too, and isn't in the spread.", "200 °C": {"log10_of_the_rate_per_s": {"ωB97M-V": -38.2, "PBE0-D3(BJ)": -36.3, "r²SCAN-D4": -36.5, "ωB97M(2)": -38.4}, "spread_across_methods_in_powers_of_ten": 2.1, "in_ωB97M-V": {"set_by": "the products' parting", "ΔH_kJ_per_mol": 534, "log10_of_the_prefactor_of_exp(−ΔH/RT)_per_s": 20.8}}, "300 °C": {"log10_of_the_rate_per_s": {"ωB97M-V": -27.8, "PBE0-D3(BJ)": -26.2, "r²SCAN-D4": -26.4, "ωB97M(2)": -28.0}, "spread_across_methods_in_powers_of_ten": 1.8, "in_ωB97M-V": {"set_by": "the products' parting", "ΔH_kJ_per_mol": 533, "log10_of_the_prefactor_of_exp(−ΔH/RT)_per_s": 20.7}}, "400 °C": {"log10_of_the_rate_per_s": {"ωB97M-V": -20.5, "PBE0-D3(BJ)": -19.2, "r²SCAN-D4": -19.4, "ωB97M(2)": -20.7}, "spread_across_methods_in_powers_of_ten": 1.5, "in_ωB97M-V": {"set_by": "the products' parting", "ΔH_kJ_per_mol": 531, "log10_of_the_prefactor_of_exp(−ΔH/RT)_per_s": 20.7}}}, "species": [{"species": "Zr(NMe2)3(hfac)", "name": "tris(dimethylamido)(hexafluoroacetylacetonato)zirconium", "formula": "C11H19F6N3O2Zr", "spin": "singlet", "starts_relaxed": {"by the learned potential": 32, "by DFT, until clearly higher": 3}, "in_PBE0-D3(BJ)": {"bonds_to_the_centre": [{"ligand": "NMe2", "count": 1, "distances_Å": {"Zr–N": 2.032}, "bond_order": 1.03, "relaxed_force_constant_N_per_m": 292, "ligand's_intrinsic_charge_e": -0.29}, {"ligand": "NMe2", "count": 1, "distances_Å": {"Zr–N": 2.045}, "bond_order": 1.0, "relaxed_force_constant_N_per_m": 277, "ligand's_intrinsic_charge_e": -0.3}, {"ligand": "NMe2", "count": 1, "distances_Å": {"Zr–N": 2.02}, "bond_order": 1.02, "relaxed_force_constant_N_per_m": 296, "ligand's_intrinsic_charge_e": -0.27}, {"ligand": "hfac", "count": 1, "binds": "by 2 of its 2 possible donor atoms", "distances_Å": {"Zr–O": [2.225, 2.28]}, "sum_of_those_bonds'_orders": 0.7, "ligand's_intrinsic_charge_e": -0.57}], "angles_degrees": {"N–Zr–N": [100, 102, 110], "N–Zr–O": [86, 87, 95, 117, 130, 157], "O–Zr–O": [73]}, "centre's_charge_e": {"intrinsic": 1.43, "Bader": 2.45}, "dipole_moment_D": 1.31, "highest_filled_level_eV": -6.12, "orbital_gap_eV": 3.35, "zero_point_energy_kJ_per_mol": 817.7, "entropy_at_298_K_J_per_mol_K": 774, "strongest_harmonic_infrared_bands_[cm⁻¹,km/mol]": [[1197, 515], [1240, 577], [1277, 490], [1712, 503], [2975, 533]], "atoms_Å": "Zr 0.000 0.000 0.000; C 0.798 -1.796 -2.433; N 0.470 -1.686 -1.033; C 0.485 -2.978 -0.383; H 1.801 -2.221 -2.579; H 0.767 -0.819 -2.914; H 0.090 -2.452 -2.957; H 0.226 -2.896 0.674; H -0.234 -3.665 -0.851; H 1.475 -3.451 -0.448; C -1.254 2.093 -1.990; N -0.093 1.405 -1.483; C 1.116 1.900 -2.097; H -2.160 1.716 -1.516; H -1.359 1.954 -3.075; H -1.194 3.177 -1.811; H 1.260 2.974 -1.912; H 1.097 1.754 -3.187; H 1.999 1.384 -1.713; C -2.276 1.046 1.419; N -1.941 -0.058 0.557; C -2.979 -1.045 0.459; H -3.133 1.622 1.043; H -2.510 0.719 2.442; H -1.438 1.757 1.492; H -2.663 -1.865 -0.187; H -3.236 -1.465 1.442; H -3.901 -0.621 0.035; F 1.361 -2.805 3.806; C 1.194 -1.538 4.182; F 2.101 -1.263 5.119; F -0.015 -1.425 4.734; C 1.302 -0.607 2.963; O 0.502 -0.872 2.046; C 2.243 0.423 2.977; C 2.359 1.251 1.870; C 3.417 2.365 1.876; F 2.826 3.554 1.754; F 4.141 2.380 2.995; F 4.250 2.209 0.848; O 1.682 1.207 0.816; H 2.885 0.562 3.829"}}, {"species": "Zr(NMe2)3", "name": "tris(dimethylamido)zirconium", "formula": "C6H18N3Zr", "spin": "doublet", "⟨S²⟩_in_ωB97M-V": 0.752, "starts_relaxed": {"by the learned potential": 32, "by DFT, until clearly higher": 1}, "in_PBE0-D3(BJ)": {"bonds_to_the_centre": [{"ligand": "NMe2", "count": 3, "distances_Å": {"Zr–N": 2.038}, "bond_order": 1.01, "relaxed_force_constant_N_per_m": 280, "ligand's_intrinsic_charge_e": -0.32}], "angles_degrees": {"N–Zr–N": [120]}, "centre's_charge_e": {"intrinsic": 0.97, "Bader": 1.82}, "centre's_intrinsic_spin_population": 1.06, "dipole_moment_D": 0.15, "highest_filled_level_eV": -3.89, "orbital_gap_eV": 3.01, "zero_point_energy_kJ_per_mol": 639.4, "entropy_at_298_K_J_per_mol_K": 526, "strongest_harmonic_infrared_bands_[cm⁻¹,km/mol]": [[549, 135], [982, 383], [1288, 153], [2968, 727], [3006, 228]], "atoms_Å": "Zr 0.000 0.000 0.000; C 1.768 2.464 -0.883; N 0.737 1.900 -0.054; C 0.171 2.877 0.843; H 2.158 1.722 -1.584; H 1.389 3.305 -1.481; H 2.613 2.841 -0.289; H 0.935 3.313 1.503; H -0.584 2.424 1.495; H -0.311 3.705 0.303; C -2.217 -1.719 1.071; N -1.838 -0.353 0.808; C -2.877 0.574 1.168; H -1.401 -2.409 0.830; H -3.095 -2.025 0.484; H -2.457 -1.877 2.132; H -3.108 0.536 2.243; H -2.591 1.600 0.924; H -3.810 0.362 0.627; C 2.380 -1.300 -1.291; N 0.989 -1.499 -0.965; C 0.509 -2.780 -1.409; H 2.557 -1.315 -2.376; H 3.017 -2.074 -0.840; H 2.740 -0.338 -0.911; H -0.555 -2.899 -1.192; H 0.632 -2.901 -2.495; H 1.046 -3.610 -0.926"}}, {"species": "hfac", "name": "the neutral radical of the hexafluoroacetylacetonato ligand", "formula": "C5HF6O2", "smiles": "[O]C(=CC(=O)C(F)(F)F)C(F)(F)F", "spin": "doublet", "⟨S²⟩_in_ωB97M-V": 0.775}], "run_times": ["search over shapes, conformers and spins, with the learned potential OrbMol-v2, 3 runs (14 to 42 atoms): 67 to 542 s each on 4 vCPUs (AMD EPYC).", "PBE0-D3(BJ) relaxations and vibrations, in the DFT code (42 atoms): 1,376 s on 32 vCPUs (AMD EPYC).", "single points in four functionals, with PBE0's charges and bond orders, in the DFT code (42 atoms): 277 s on 32 vCPUs (AMD EPYC).", "PBE0-D3(BJ) relaxations and vibrations, in the DFT code (28 atoms): 262 s on 16 vCPUs (AMD EPYC).", "single points in four functionals, with PBE0's charges and bond orders, in the DFT code (28 atoms): 202 s on 16 vCPUs (AMD EPYC).", "PBE0-D3(BJ) relaxations and vibrations, in the DFT code (14 atoms): 222 s on 8 vCPUs (AMD EPYC).", "single points in four functionals, with PBE0's charges and bond orders, in the DFT code (14 atoms): 73 s on 8 vCPUs (AMD EPYC).", "PBE0 single points without and with spin–orbit coupling, in the DFT code (42 atoms): 57 s on 16 vCPUs (AMD EPYC).", "PBE0 single points without and with spin–orbit coupling, in the DFT code, 2 runs (14 to 28 atoms): 133 to 154 s each on 8 vCPUs (AMD EPYC).", "PBE0-D3(BJ) single points of the two unrelaxed fragments, in the DFT code (28 atoms): 43 s on 16 vCPUs (AMD EPYC)."]}